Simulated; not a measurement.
{"formula": "MgMnF4", "space_group": "C2/c", "property": "infrared spectrum", "method": {"name": "r²SCAN+U (U = 1.7 eV on Mn), from the harmonic vibrations at Γ and the Born charges, with those charges from Berry phases, and with the electronic permittivity in HSE06", "program": "dft", "known_error": "In our tests of r²SCAN on 200 measured infrared and Raman lines of 41 crystals, half of the frequencies were within 1.6% and nine in ten within 7%, soft ones worst, but no intensity was compared with a measurement; none of those tests was on a magnet."}, "notes": ["In our tests HSE06's electronic permittivity was 5% below the measured one in MnO, and 7 to 25% below PBEsol+U's in four oxides.", "By symmetry, the optical modes are 8Ag + 10Bg, seen in Raman spectra alone; and 7Au + 8Bu, seen in infrared spectra alone.", "Only a few kinds of bond are examined in naming a mode's motion, so it may also stretch others.", "The lines are at their harmonic, transverse frequencies. Stability away from Γ wasn't calculated. Intensities are areas, averaged over directions and for a mole of the formula as it's written. A relative one has the largest as 100, and is null where symmetry forbids the line. Brackets give the direction of the field that is absorbed. Only the main shares of the kinetic energy are given.", "The remaining notes are on the crystal's structure and ground state.", "In our tests on five chlorides and bromides, the gap in r²SCAN with a U was up to 1.5 eV too narrow. We have tested no fluoride, whose gap may be several eV too narrow.", "r²SCAN+U can choose the wrong magnetic order, or give one to a crystal that really has none."], "caution": "Some of these results are doubtful; see the notes after them.", "values": {"infrared_active_lines": 15, "strongest_line_cm-1": 395, "its_intensity_km_per_mol": 330, "total_intensity_km_per_mol": 1577, "highest_polar_longitudinal_frequency_cm-1": 581, "lines": [{"frequency_cm-1": 122, "symmetry": "Bg", "relative_intensity": null, "raman_active": true, "kinetic_energy": "Mn 76%, F 22%"}, {"frequency_cm-1": 123, "symmetry": "Bu (⊥ b)", "relative_intensity": 22, "raman_active": false, "kinetic_energy": "F 78%, Mn 21%"}, {"frequency_cm-1": 125, "symmetry": "Ag", "relative_intensity": null, "raman_active": true, "kinetic_energy": "Mn 50%, F 44%"}, {"frequency_cm-1": 126, "symmetry": "Au (∥ b)", "relative_intensity": 26, "raman_active": false, "kinetic_energy": "F 68%, Mn 31%"}, {"frequency_cm-1": 165, "symmetry": "Bu (⊥ b)", "relative_intensity": 31, "raman_active": false, "kinetic_energy": "F 84%"}, {"frequency_cm-1": 168, "symmetry": "Ag", "relative_intensity": null, "raman_active": true, "kinetic_energy": "F 80%"}, {"frequency_cm-1": 195, "symmetry": "Bg", "relative_intensity": null, "raman_active": true, "kinetic_energy": "F 38%, Mg 35%, Mn 27%"}, {"frequency_cm-1": 195, "symmetry": "Au (∥ b)", "relative_intensity": 0, "raman_active": false, "kinetic_energy": "F 73%, Mg 17%"}, {"frequency_cm-1": 207, "symmetry": "Ag", "relative_intensity": null, "raman_active": true, "kinetic_energy": "F 98%"}, {"frequency_cm-1": 207, "symmetry": "Bg", "relative_intensity": null, "raman_active": true, "kinetic_energy": "F 58%, Mn 42%"}, {"frequency_cm-1": 240, "symmetry": "Au (∥ b)", "relative_intensity": 18, "raman_active": false, "kinetic_energy": "F 76%, Mn 21%"}, {"frequency_cm-1": 243, "symmetry": "Bg", "relative_intensity": null, "raman_active": true, "kinetic_energy": "F 79%"}, {"frequency_cm-1": 245, "symmetry": "Bu (⊥ b)", "relative_intensity": 15, "raman_active": false, "kinetic_energy": "Mn 45%, F 42%"}, {"frequency_cm-1": 246, "symmetry": "Ag", "relative_intensity": null, "raman_active": true, "kinetic_energy": "F 70%, Mn 29%"}, {"frequency_cm-1": 282, "symmetry": "Bu (⊥ b)", "relative_intensity": 23, "raman_active": false, "kinetic_energy": "F 83%, Mg 15%"}, {"frequency_cm-1": 295, "symmetry": "Ag", "relative_intensity": null, "raman_active": true, "kinetic_energy": "F 84%, Mg 16%"}, {"frequency_cm-1": 297, "symmetry": "Bg", "relative_intensity": null, "raman_active": true, "kinetic_energy": "F 53%, Mn 24%, Mg 23%"}, {"frequency_cm-1": 299, "symmetry": "Bu (⊥ b)", "relative_intensity": 15, "raman_active": false, "kinetic_energy": "F 78%, Mn 19%"}, {"frequency_cm-1": 312, "symmetry": "Bg", "relative_intensity": null, "raman_active": true, "kinetic_energy": "F 90%"}, {"frequency_cm-1": 332, "symmetry": "Bu (⊥ b)", "relative_intensity": 20, "raman_active": false, "kinetic_energy": "F 51%, Mn 35%"}, {"frequency_cm-1": 335, "symmetry": "Au (∥ b)", "relative_intensity": 84, "raman_active": false, "kinetic_energy": "F 62%, Mg 37%"}, {"frequency_cm-1": 349, "symmetry": "Bg", "relative_intensity": null, "raman_active": true, "kinetic_energy": "F 79%", "motion": "stretches Mg–F"}, {"frequency_cm-1": 365, "symmetry": "Bg", "relative_intensity": null, "raman_active": true, "kinetic_energy": "Mg 48%, F 46%"}, {"frequency_cm-1": 371, "symmetry": "Ag", "relative_intensity": null, "raman_active": true, "kinetic_energy": "F 66%, Mg 20%"}, {"frequency_cm-1": 395, "symmetry": "Bu (⊥ b)", "relative_intensity": 100, "raman_active": false, "kinetic_energy": "Mg 64%, F 36%", "motion": "stretches Mg–F"}, {"frequency_cm-1": 406, "symmetry": "Au (∥ b)", "relative_intensity": 5, "raman_active": false, "kinetic_energy": "F 86%", "motion": "stretches Mg–F"}, {"frequency_cm-1": 419, "symmetry": "Ag", "relative_intensity": null, "raman_active": true, "kinetic_energy": "F 80%, Mg 20%", "motion": "stretches Mg–F"}, {"frequency_cm-1": 421, "symmetry": "Au (∥ b)", "relative_intensity": 21, "raman_active": false, "kinetic_energy": "F 86%", "motion": "stretches Mg–F"}, {"frequency_cm-1": 435, "symmetry": "Au (∥ b)", "relative_intensity": 1, "raman_active": false, "kinetic_energy": "F 100%"}, {"frequency_cm-1": 439, "symmetry": "Bu (⊥ b)", "relative_intensity": 95, "raman_active": false, "kinetic_energy": "Mg 51%, F 49%", "motion": "stretches Mg–F"}, {"frequency_cm-1": 445, "symmetry": "Bg", "relative_intensity": null, "raman_active": true, "kinetic_energy": "F 87%", "motion": "stretches Mg–F"}, {"frequency_cm-1": 472, "symmetry": "Bg", "relative_intensity": null, "raman_active": true, "kinetic_energy": "F 50%, Mg 50%", "motion": "stretches Mg–F"}, {"frequency_cm-1": 489, "symmetry": "Ag", "relative_intensity": null, "raman_active": true, "kinetic_energy": "F 78%, Mg 21%", "motion": "stretches Mg–F"}]}, "structure": {"cell": {"a": 6.903, "b": 10.793, "c": 4.961, "beta": 132.11}, "sites": [["Mg", "4e", 0, 0.0874, 0.25], ["Mn", "4e", 0, 0.6497, 0.25], ["F", "8f", 0.1708, 0.206, 0.1705], ["F", "8f", 0.2359, 0.039, 0.7742]], "relaxed_in": "r²SCAN+U (U = 1.7 eV on Mn)", "starting_structure": "a calculated one from the Alexandria database"}, "ground_state": {"method": "r²SCAN+U", "program": "dft", "energy_above_hull_meV_per_atom": 38, "magnetic_order": "antiferromagnetic", "kind_of_order_is_decided_in_this_method": false}, "notes_on_the_results": {"notes": ["The second strongest line, at 439 cm⁻¹, is 95% as strong as the strongest, so a small error could make them change places.", "The Born charges, as means over directions and each element's atoms, are 2.08 for Mg, 2.32 for Mn and −1.10 for F. A line's dipole needn't follow from the mean Born charges, since their principal values run from −1.38 to −0.81 for F.", "The remaining notes are on the crystal's structure and ground state.", "Another structure of this formula, one from Alexandria in space group P2_1/c, lies 31 meV per atom below the crystal.", "The magnetic order is undecided, since the lowest states are too close to rank with confidence.", "The gap depends on the order: in r²SCAN+U and on the same k-points, another state, with a net moment of 5.0 μB per formula unit, has a gap that is 0.34 eV narrower."]}, "run_times": {"this_property": ["r²SCAN+U finite-difference Γ-point phonons with their ground state (24 atoms, 48 k-points, spin-polarised): 4.2 min on 16 vCPUs (Intel Xeon).", "r²SCAN+U single point with Berry-phase polarisation, 19 runs (24 atoms, 75 k-points, spin-polarised): 13 to 55 s each on 16 vCPUs, summing to 9.1 min.", "HSE06 single point (24 atoms, 12 k-points, spin-polarised): 16 s on 16 vCPUs (AMD EPYC).", "HSE06 DFPT permittivity and Born charges with their ground state (24 atoms, 12 k-points, further k-points of its own for the field's response, spin-polarised): 3.5 min on 16 vCPUs (AMD EPYC).", "Together these used 4.6 vCPU-hours."]}}